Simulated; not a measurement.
{"film": "amorphous In–Ga–Sn oxide (In:Ga:Sn = 4:1:1)", "atoms_in_a_cell": {"In": 40, "Ga": 10, "Sn": 10, "O": 95}, "method": "Plane-wave PAW calculations in our DFT code, on periodic amorphous cells of 52 to 72 metal atoms, which a learned potential quenched and r²SCAN relaxed. The other methods are single points there, and the nuclei are at rest. DD-PBE0 has 1/ε∞ of exact exchange, and HISS is a double range-separated hybrid. DD-RSH-CAM has Thomas and Fermi's range here, counting any filled outer d shells, which isn't fitted to ε(q) as the published method's is. In the gaps that share is 0.254 and that range 1.28 Å⁻¹, while for ε∞ DD-PBE0's share is 1.11 over r²SCAN's ε∞ of the cell. The structures are from the one k-point (¼, ¼, ¼), and the levels and masses from a 2×2×2 mesh that includes Γ. Permittivities are by perturbation theory, with the field on a shifted 2×2×2 mesh in r²SCAN, and at that one k-point in DD-PBE0, which lowered a hybrid's ε∞ by 1% in a cell of InGaZnO₄. The middle of the smooth cutoff is at 540 eV, or 510 in the hybrids and 570 in TASK, and the ageing's trials were at 330.", "film's_making": "The film is modelled by 6 cubic and periodic cells of 155 atoms, with no surface and no hydrogen of their own. They're fully oxidised (In at +3, Ga at +3, Sn at +4), so no cation dopes them, and they have no carriers. A learned potential cooled each from a melt, at 30 K/ps from 1,900 to 700 K, at no pressure. Its cations began mixed at random, and cells so small can't show whether they would separate. r²SCAN relaxed the cells to zero pressure, though a cube keeps a shear stress, mostly of 1 to 2 GPa, and aged them: it put a vacancy (neutral, and +2) or a proton at each O, or a hydride beside each metal atom, relaxed, undid that and relaxed again, and kept forms that were over 0.04 eV lower with no O–O or metal–metal bond. A wider search can still find lower ones. A sputtered or ALD film isn't made so, and its structure may differ.", "definitions": "The gap is from the highest filled level to the lowest empty one. The former is a localised tail state, so it isn't a Tauc gap. An edge's zero is the electrostatic potential within 0.5 Å of the O nuclei, less the free atom's, as a mean. It depends on the PAW datasets, so only changes between films in one method mean anything. Those aren't band offsets, since the zero moves with O's neighbours, as a core level does. The mass is the mean of three at the conduction band's minimum, with no carriers. The ions' part is harmonic and at fixed strain, and one soft mode can raise it greatly, so a film's is its cells' median. A metal atom is bonded to each O within 2.65 Å for In, 2.4 Å for Ga and 2.6 Å for Sn. The number of atoms that a state is spread over is the inverse of the sum of their shares' squares. Bragg strength is the mean of the three largest |⟨exp(ik·r)⟩|², and crystal-like atoms are counted by Steinhardt's q₆, each for the more ordered of the cations and the anions. A cell that passed 0.35 or 25% was dropped.", "known_errors": "The following tests are of the same methods in amorphous In–Ga–Zn oxides, and not in this film. In one cell of InGaZnO₄, Γ alone gave gaps within 0.05 eV (1.1%) of this mesh's in r²SCAN, TASK, HSE06, PBE0, DD-RSH-CAM and G₀W₀, and finer meshes raised r²SCAN's ε∞ by 0.4%. G₀W₀'s gap there, at Γ, was 21% wider from HSE06 than from r²SCAN. Before any ageing, eight cells of InGaZnO₄ that were three times as large had mean gaps at Γ 11 ± 4% narrower in r²SCAN and 7 ± 2% in HSE06 than eight of 168 atoms (with standard errors). So the gap isn't converged in size, probably since a larger cell holds a deeper tail state. In r²SCAN those cells were 1.3 ± 0.8% denser, and their mean bonds 0.1 to 0.2% longer. For ten cells drawn at random across the films, r²SCAN in VASP (at 600 eV, with its own PAW datasets) gave gaps at Γ 1.2 to 2.7% narrower than our DFT code's, and pressures of 0.8 to 1.1 GPa, which our DFT code's stiffnesses turn into 0.8 to 1.2% more volume. With harder datasets, at 750 eV and Γ alone, one of them had −0.6 GPa.", "lab_check": "Measured amorphous oxides with Sn, Si or Mg were compared with the nearest of our films, or with a mean of two. Films with W, Al, Hf or any other added cation weren't checked, nor were any masses, edges or permittivities. Four densities, of In–Si and In–Sn oxides, were 7.2% off in r²SCAN (root mean square), and their changes by 60% of the measured ones, which misses our bars of 5 and 50%. In–Si's three were 5 to 9% too high and In–Sn's 4% too low, but they were measured in different ways. With no bar set, ours were 16 and 21% denser than an ALD Sn–Zn oxide and SnO₂ from solution. The peaks of nine In–O, Sn–O and Zn–O bond lengths were 0.8% off (root mean square), within our bar of 2%. Against six measured gaps of oxides with Sn or Mg, HSE06's were 17 to 45% too narrow (31% on average), which misses our bar of 15%, r²SCAN's 63% and TASK's 36%, while DD-RSH-CAM's were on average 18% too wide. HISS's and DD-PBE0's were 12 and 15% off, either way (root mean squares). No method gave the changes from film to film better than guessing none, though the papers' ways of reading a gap differ by about as much as their films do. A measured gap is an extrapolated onset, which leaves out the tail states that set these.", "network_in_r²SCAN": {"percent_of_atoms_by_their_number_of_bonds": {"In": {"4": 2, "5": 38, "6": 56, "7": 4}, "Ga": {"4": 48, "5": 43, "6": 8}, "Sn": {"5": 12, "6": 85, "7": 3}, "O": {"2": 1, "3": 52, "4": 46, "5": 1}}, "bonds'_quartiles_Å": {"In–O": [2.11, 2.168, 2.243], "Ga–O": [1.85, 1.89, 1.954], "Sn–O": [2.026, 2.073, 2.12]}, "percent_of_linked_polyhedra_that_share": {"a corner": 70, "an edge": 29, "a face": 1}, "radius_of_a_cell's_widest_void_to_the_nuclei_Å": 2.5, "Bragg_strength": 0.22, "percent_of_crystal-like_atoms": 6, "mean_Bader_charges_e": {"In": 1.95, "Ga": 1.95, "Sn": 2.54, "O": -1.29}}, "edge_states_in_HSE06": {"highest_filled": {"atoms_that_it_is_spread_over": 8, "percent_on": {"In": 4, "Ga": 1, "Sn": 0, "O": 95}}, "lowest_empty": {"atoms_that_it_is_spread_over": 139, "percent_on": {"In": 35, "Ga": 5, "Sn": 7, "O": 53}}}, "warnings_on_these_values": ["permittivities: soft_polar_mode (in 6 of 6 cells)", "DD-PBE0's ε∞: coarse_field_mesh (in 6 of 6 cells)"], "values": {"gap, in eV": {"mean": {"r²SCAN": 1.18, "TASK": 2.1, "HSE06": 2.17, "HISS": 3.13, "DD-PBE0": 2.9, "DD-RSH-CAM": 3.62}, "standard_deviation_over_cells": {"r²SCAN": 0.07, "TASK": 0.09, "HSE06": 0.08, "HISS": 0.1, "DD-PBE0": 0.08, "DD-RSH-CAM": 0.1}}, "valence edge against a reference at the O atoms, in eV": {"mean": {"r²SCAN": -10.34, "TASK": -10.88, "HSE06": -11.08, "HISS": -12.13, "DD-PBE0": -11.52, "DD-RSH-CAM": -12.26}, "standard_deviation_over_cells": {"r²SCAN": 0.07, "TASK": 0.09, "HSE06": 0.08, "HISS": 0.1, "DD-PBE0": 0.08, "DD-RSH-CAM": 0.1}}, "conduction edge against a reference at the O atoms, in eV": {"mean": {"r²SCAN": -9.16, "TASK": -8.78, "HSE06": -8.91, "HISS": -9.0, "DD-PBE0": -8.62, "DD-RSH-CAM": -8.64}, "standard_deviation_over_cells": {"r²SCAN": 0.01, "TASK": 0.02, "HSE06": 0.02, "HISS": 0.03, "DD-PBE0": 0.02, "DD-RSH-CAM": 0.02}}, "electron's effective mass, in m₀": {"mean": {"r²SCAN": 0.206, "TASK": 0.254, "HSE06": 0.226}, "standard_deviation_over_cells": {"r²SCAN": 0.007, "TASK": 0.009, "HSE06": 0.007}}, "optical permittivity ε∞": {"mean": {"r²SCAN": 4.34, "DD-PBE0": 3.93}, "standard_deviation_over_cells": {"r²SCAN": 0.07, "DD-PBE0": 0.07}}, "ions' part of the static permittivity": {"median": {"r²SCAN": 11.9}, "standard_deviation_over_cells": {"r²SCAN": 1.9}}, "density, in g/cm³": {"mean": {"r²SCAN": 6.61}, "standard_deviation_over_cells": {"r²SCAN": 0.13}}, "mean In–O bond, in Å": {"mean": {"r²SCAN": 2.192}, "standard_deviation_over_cells": {"r²SCAN": 0.008}}, "mean Ga–O bond, in Å": {"mean": {"r²SCAN": 1.914}, "standard_deviation_over_cells": {"r²SCAN": 0.02}}, "mean Sn–O bond, in Å": {"mean": {"r²SCAN": 2.087}, "standard_deviation_over_cells": {"r²SCAN": 0.014}}, "mean number of bonds of In": {"mean": {"r²SCAN": 5.61}, "standard_deviation_over_cells": {"r²SCAN": 0.12}}, "mean number of bonds of Ga": {"mean": {"r²SCAN": 4.6}, "standard_deviation_over_cells": {"r²SCAN": 0.25}}, "mean number of bonds of Sn": {"mean": {"r²SCAN": 5.92}, "standard_deviation_over_cells": {"r²SCAN": 0.13}}, "mean number of bonds of O": {"mean": {"r²SCAN": 3.47}, "standard_deviation_over_cells": {"r²SCAN": 0.07}}}, "ageing_in_r²SCAN": {"trials": 3931, "distinct_lower_forms_found,_summed_over_their_rounds": 30, "lower_forms_taken": 9, "each_cell's_fall_in_energy_eV": [1.34, 0.0, 0.0, 0.21, 0.47, 0.81], "like_trials_afterwards_at_random_sites": 144, "falls_of_over_0.04_eV_in_those": []}, "note_on_the_runs": "A run of the ageing, or of its test, holds up to about 50 relaxations, of which only the longest gives the steps and atoms below. A figure in a warning there is one run's.", "run_times": ["anneals by molecular dynamics, and relaxations with a learned potential, and not DFT, 3 runs (155 atoms): 84 to 884 s each on one shared H100.", "r²SCAN relaxation of the atoms and the volume, in our DFT code, 15 runs (155 atoms): 38 to 109 s each on 16 vCPUs (AMD EPYC, Intel Xeon).", "rough r²SCAN relaxations that age the cell, in our DFT code, 1312 runs (154 to 156 atoms): 104 to 3,884 s each on 8 vCPUs (AMD EPYC, Intel Xeon).", "r²SCAN relaxations of the ageing's lower forms, in our DFT code, 9 runs (155 atoms): 34 to 282 s each on 16 vCPUs (AMD EPYC, Intel Xeon).", "permittivities by perturbation theory, in r²SCAN and then DD-PBE0, in our DFT code, 6 runs (155 atoms): 75 to 95 s each on one H100.", "single points in r²SCAN, TASK, HSE06, HISS, DD-PBE0, DD-RSH-CAM, with the search for lower states, in our DFT code, 6 runs (155 atoms): 157 to 182 s each on one H100.", "effective masses by perturbation theory, in r²SCAN, TASK and HSE06, in our DFT code, 6 runs (155 atoms): 21 to 24 s each on one H100.", "r²SCAN relaxations that test the cell's ageing, in our DFT code, 6 runs (154 to 156 atoms): 1,612 to 2,808 s each on 16 vCPUs (AMD EPYC, Intel Xeon)."]}